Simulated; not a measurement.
{"material": "amorphous SiO₂/largely crystalline HfO₂ with an oxide layer of 50% Ga and 50% Sn", "family": "dipole layers between amorphous silica and largely crystalline hafnia", "design": {"dopant": "Sn", "codopant": "Ga", "share": 50}, "added_cations_1e14_per_cm2": {"Ga": 3.63, "Sn": 3.63}, "method": "Learned potentials made this structure. NEP89 quenched the two films, and PET-MAD relaxed them, and then, with every mass set to 25 u, melted the middle of the stack at 5000 K, held it at 3200 K for 4.5 ps, cooled it to 1400 K in 9 ps and then to 100 K, and relaxed it. r²SCAN at 500 eV (PAW, Γ point, dipole correction) then relaxed it for up to 12 steps, towards 0.12 eV/Å. Atoms tagged 0 stayed where the potentials put them, and those tagged 2 moved as one body. The undoped stacks' and crystalline oxides' values were calculated beforehand in the DFT code, with the same PAW files. A threshold shift is the vacuum step of a blank, which is the same stack with a layer of HfO₂, less this stack's.", "check_against_measurements": "This method missed its check: for six elements, differences between mean shifts were 0.32 V off, where 0.25 was allowed and predicting no change gives 0.44. That supports a large change's direction, and not its size. The other quantities are unchecked. No measured shift was compared for Ga. No measured shift was compared for Sn.", "limits": "There is no silicon channel, gate metal or fixed charge, and the layer was put at the interface by hand. The potentials have no explicit long-range electrostatics. PET-MAD's energies favour large dipoles more than r²SCAN's do, so it probably exaggerates differences between layers. The slab's free faces can set its gap. The melt's height is fixed by an assumed volume for each oxide, which the added thickness mostly repeats.", "note": "This is one small glass. Its step scatters from glass to glass by 0.6 to 1.2 V, depending on the layer, so only the mean of many is a prediction. A state's shares are as the DFT code divides it among the atoms, and another division would give other shares.", "zero_of_the_shifts": "The blank only adds HfO₂ to HfO₂, which should shift nothing, yet its vacuum step lies 0.26 ± 0.05 V from that of the stack with no layer, for an unknown cause. So the zero of these shifts is unsure by about that much, and those from the blank were mostly more negative than the measured ones.", "threshold_shift_of_all_cells_V": {"mean": 0.035, "standard_error": 0.071, "cells": 122, "mean_from_the_stack_with_no_layer": 0.296}, "r2SCAN": {"vacuum_step_hafnia_less_silica_eV": -1.794, "slab_gap_eV": 2.794, "highest_filled_state_shares": {"O": 0.96, "Si": 0.01, "Hf": 0.0, "Sn": 0.02, "Ga": 0.02}, "lowest_empty_state_shares": {"O": 0.58, "Si": 0.01, "Hf": 0.06, "Sn": 0.26, "Ga": 0.09}, "threshold_shift_V": 0.998, "largest_force_left_eV_per_angstrom": 0.684, "dopants": {"Ga": {"effective_coordination_number": 4.12, "oxygen_bond_angstrom": 1.88, "share_of_its_oxygens_on_Si": 0.13, "share_of_its_oxygens_on_Hf": 0.67}, "Sn": {"effective_coordination_number": 5.32, "oxygen_bond_angstrom": 2.065, "share_of_its_oxygens_on_Si": 0.1, "share_of_its_oxygens_on_Hf": 0.71}}, "Si_O_Si_bridges": 45, "oxygens_on_one_Si": 6, "O_O_bonds": 0}, "structure_from_the_learned_potentials": {"cell_angstrom": [10.5, 10.5, 29.0], "elements": "O Si O O Si O O O Si O O O Si Si O O Si O O Si Si Si O O O O O O O Si Si O O Si O Si Si O Si O O O O O O O Si O O Si O Si O Si O Si O O O Si O O O Si O O Si Si O O O O O O Hf O O Hf O Hf O Hf O O Hf O O O O O O Hf O O Hf Hf O O Hf O Hf O O O O O O Hf Hf Hf O Hf O Hf Hf O Hf O O O O Hf O O O Hf Hf O O Hf O O O Hf O O Hf O O O Hf O O O O O O O O Sn O O Ga Ga Sn O O O Ga Ga O O Sn O O Sn", "tags": "1110100111100111100000000110110111001101000010001111101001101001000010112221222212112121221121211111221121111122211211221122122112221211122212211111111111111111111111", "positions_angstrom": [[0.646, 8.632, 12.208], [9.787, 9.523, 12.036], [5.982, 6.177, 9.127], [5.727, 4.44, 7.355], [4.646, 8.804, 11.491], [9.86, 3.636, 5.956], [4.069, 10.345, 7.694], [7.892, 7.555, 10.536], [0.828, 1.181, 13.5], [6.922, 3.866, 9.749], [4.778, 8.041, 12.886], [3.89, 1.062, 5.352], [5.192, 7.603, 6.14], [5.947, 0.929, 10.954], [0.812, 4.48, 9.521], [3.23, 5.738, 9.126], [1.61, 5.854, 9.259], [2.062, 2.992, 5.704], [9.553, 6.292, 6.114], [6.739, 4.906, 8.513], [4.602, 10.347, 6.149], [10.162, 10.208, 6.582], [0.714, 2.523, 7.892], [4.682, 3.587, 5.268], [3.867, 2.398, 7.61], [8.607, 8.659, 12.756], [2.092, 1.359, 12.471], [0.279, 1.008, 5.784], [8.801, 2.131, 9.048], [8.507, 8.633, 9.455], [3.622, 2.554, 5.991], [1.354, 6.8, 10.562], [4.691, 1.496, 11.839], [8.27, 7.19, 12.097], [6.201, 0.14, 6.317], [4.479, 6.776, 8.984], [0.784, 7.035, 12.054], [0.523, 1.945, 10.327], [4.22, 1.172, 8.636], [3.095, 1.177, 9.834], [7.399, 4.626, 5.38], [4.439, 8.884, 5.442], [8.222, 4.952, 7.827], [5.248, 6.187, 5.345], [5.654, 1.224, 9.363], [1.017, 6.368, 7.821], [5.783, 4.693, 5.763], [9.318, 7.638, 8.449], [9.756, 6.356, 12.188], [0.358, 3.53, 10.746], [3.328, 9.752, 11.575], [3.22, 0.858, 11.449], [10.098, 0.442, 12.701], [8.778, 4.847, 6.28], [5.945, 9.814, 11.211], [7.301, 9.563, 6.819], [8.658, 9.953, 6.041], [1.143, 4.029, 12.017], [1.509, 6.312, 13.322], [10.303, 7.266, 7.205], [7.317, 1.74, 11.258], [10.142, 0.188, 8.136], [4.367, 7.405, 7.51], [8.05, 2.847, 10.296], [7.586, 9.566, 8.422], [0.325, 8.695, 6.551], [10.347, 1.604, 8.903], [0.586, 2.57, 6.276], [9.234, 3.644, 11.11], [6.732, 8.081, 6.417], [9.377, 9.631, 10.442], [4.422, 7.854, 10.193], [8.746, 9.404, 21.718], [5.247, 6.681, 21.917], [1.748, 8.155, 23.303], [6.829, 7.972, 19.513], [3.489, 1.759, 23.727], [10.494, 0.318, 22.197], [5.24, 4.151, 21.72], [10.494, 5.567, 22.204], [8.595, 4.321, 14.255], [5.249, 8.154, 23.308], [5.073, 5.458, 14.352], [5.195, 10.447, 18.178], [6.995, 0.317, 22.204], [0.719, 8.066, 15.584], [6.993, 1.756, 23.732], [5.282, 5.442, 18.073], [10.497, 9.45, 23.67], [1.745, 6.68, 21.915], [1.695, 2.341, 18.142], [8.712, 3.967, 19.651], [1.744, 1.431, 21.911], [0.168, 0.096, 20.029], [8.741, 2.903, 23.308], [1.708, 9.112, 19.606], [3.358, 0.05, 19.94], [5.453, 2.568, 17.959], [7.067, 1.142, 18.345], [3.522, 5.281, 20.023], [1.741, 2.903, 23.304], [7.0, 9.45, 23.68], [1.72, 5.22, 18.141], [10.381, 2.76, 19.774], [3.496, 7.011, 23.727], [3.864, 9.204, 15.434], [3.611, 2.837, 19.714], [5.378, 4.027, 19.538], [10.475, 1.28, 18.418], [0.015, 4.474, 13.622], [10.493, 1.756, 23.728], [3.495, 5.568, 22.202], [8.746, 6.681, 21.916], [5.115, 9.051, 19.662], [1.778, 3.862, 19.593], [8.744, 1.434, 21.915], [0.002, 6.52, 18.403], [1.246, 0.365, 14.813], [3.499, 9.453, 23.678], [10.498, 7.008, 23.731], [7.142, 2.688, 19.708], [8.617, 8.964, 19.579], [5.252, 9.401, 21.722], [5.245, 1.43, 21.918], [7.069, 5.219, 20.057], [8.748, 8.154, 23.305], [6.994, 5.566, 22.205], [10.456, 5.336, 20.078], [6.572, 0.668, 16.256], [3.494, 0.317, 22.201], [6.984, 4.199, 23.682], [1.751, 9.402, 21.717], [6.24, 8.108, 15.856], [5.241, 2.905, 23.306], [6.969, 10.473, 20.052], [1.698, 7.723, 18.078], [3.412, 6.522, 18.314], [8.735, 4.153, 21.723], [6.999, 7.007, 23.732], [1.741, 4.152, 21.721], [6.718, 6.923, 17.574], [10.487, 4.199, 23.678], [3.49, 4.202, 23.678], [7.398, 5.731, 16.098], [8.794, 10.438, 18.209], [3.408, 7.944, 19.922], [8.752, 2.382, 17.549], [8.723, 7.523, 18.009], [0.262, 2.578, 14.049], [3.527, 1.389, 18.294], [6.615, 3.346, 15.39], [3.207, 6.619, 16.021], [6.848, 5.174, 14.277], [1.546, 6.49, 15.227], [8.418, 3.967, 16.246], [3.797, 1.366, 16.286], [7.22, 6.306, 12.857], [1.619, 10.332, 17.792], [5.428, 2.192, 16.054], [5.398, 9.729, 16.383], [9.193, 4.899, 17.896], [0.44, 5.082, 15.466], [1.946, 9.507, 15.968], [4.875, 7.942, 17.899], [10.435, 8.014, 19.848], [4.663, 7.314, 14.708]]}, "structure_after_r2SCAN": {"cell_angstrom": [10.5, 10.5, 29.0], "elements": "O Si O O Si O O O Si O O O Si Si O O Si O O Si Si Si O O O O O O O Si Si O O Si O Si Si O Si O O O O O O O Si O O Si O Si O Si O Si O O O Si O O O Si O O Si Si O O O O O O Hf O O Hf O Hf O Hf O O Hf O O O O O O Hf O O Hf Hf O O Hf O Hf O O O O O O Hf Hf Hf O Hf O Hf Hf O Hf O O O O Hf O O O Hf Hf O O Hf O O O Hf O O Hf O O O Hf O O O O O O O O Sn O O Ga Ga Sn O O O Ga Ga O O Sn O O Sn", "tags": "1110100111100111100000000110110111001101000010001111101001101001000010112221222212112121221121211111221121111122211211221122122112221211122212211111111111111111111111", "positions_angstrom": [[0.612, 8.636, 12.248], [9.753, 9.526, 12.008], [5.97, 6.165, 9.134], [5.727, 4.44, 7.355], [4.629, 8.878, 11.403], [9.86, 3.636, 5.956], [4.069, 10.345, 7.694], [7.791, 7.623, 10.461], [0.76, 1.15, 13.451], [6.969, 3.907, 9.781], [4.733, 8.116, 12.793], [3.89, 1.062, 5.352], [5.192, 7.603, 6.14], [5.932, 0.995, 10.946], [0.806, 4.49, 9.482], [3.234, 5.737, 9.143], [1.618, 5.864, 9.253], [2.062, 2.992, 5.704], [9.553, 6.292, 6.114], [6.739, 4.906, 8.513], [4.602, 10.347, 6.149], [10.162, 10.208, 6.582], [0.714, 2.523, 7.892], [4.682, 3.587, 5.268], [3.867, 2.398, 7.61], [8.563, 8.664, 12.71], [2.062, 1.356, 12.473], [0.279, 1.008, 5.784], [8.819, 2.152, 9.092], [8.508, 8.649, 9.422], [3.622, 2.554, 5.991], [1.352, 6.802, 10.568], [4.672, 1.549, 11.836], [8.185, 7.231, 11.996], [6.201, 0.14, 6.317], [4.479, 6.776, 8.984], [0.693, 7.045, 12.017], [0.561, 1.936, 10.309], [4.22, 1.172, 8.636], [3.094, 1.228, 9.825], [7.399, 4.626, 5.38], [4.439, 8.884, 5.442], [8.222, 4.952, 7.827], [5.248, 6.187, 5.345], [5.656, 1.283, 9.354], [1.017, 6.368, 7.821], [5.783, 4.693, 5.763], [9.318, 7.638, 8.449], [9.664, 6.389, 12.02], [0.42, 3.518, 10.699], [3.302, 9.804, 11.511], [3.202, 0.909, 11.436], [10.033, 0.477, 12.597], [8.778, 4.847, 6.28], [5.934, 9.88, 11.173], [7.301, 9.563, 6.819], [8.658, 9.953, 6.041], [1.228, 4.031, 11.949], [1.307, 6.294, 13.348], [10.303, 7.266, 7.205], [7.316, 1.773, 11.282], [10.142, 0.188, 8.136], [4.367, 7.405, 7.51], [8.074, 2.873, 10.338], [7.586, 9.566, 8.422], [0.325, 8.695, 6.551], [10.347, 1.604, 8.903], [0.586, 2.57, 6.276], [9.303, 3.624, 11.172], [6.732, 8.081, 6.417], [9.403, 9.608, 10.41], [4.414, 7.914, 10.127], [8.726, 9.894, 21.472], [5.226, 7.171, 21.672], [1.727, 8.645, 23.057], [6.811, 8.457, 19.278], [3.468, 2.249, 23.481], [10.473, 0.808, 21.951], [5.22, 4.641, 21.475], [10.473, 6.057, 21.958], [8.525, 4.559, 13.989], [5.229, 8.644, 23.062], [4.95, 5.762, 14.429], [5.111, 10.889, 17.915], [6.974, 0.807, 21.958], [0.398, 7.915, 15.902], [6.972, 2.246, 23.486], [5.271, 5.881, 17.851], [10.476, 9.94, 23.424], [1.724, 7.17, 21.67], [1.66, 2.873, 17.85], [8.704, 4.488, 19.415], [1.723, 1.921, 21.665], [0.137, 0.618, 19.804], [8.72, 3.393, 23.062], [1.722, 9.678, 19.416], [3.341, 0.564, 19.709], [5.364, 2.993, 17.738], [7.03, 1.613, 18.059], [3.478, 5.743, 19.797], [1.721, 3.393, 23.059], [6.98, 9.94, 23.435], [1.672, 5.773, 17.879], [10.374, 3.268, 19.53], [3.476, 7.501, 23.481], [3.684, 9.484, 15.342], [3.54, 3.323, 19.433], [5.359, 4.458, 19.294], [10.459, 1.784, 18.166], [-0.077, 4.411, 13.432], [10.473, 2.246, 23.482], [3.474, 6.058, 21.956], [8.725, 7.171, 21.67], [5.104, 9.517, 19.424], [1.708, 4.379, 19.336], [8.723, 1.924, 21.669], [-0.031, 7.108, 18.071], [1.055, 0.216, 14.717], [3.478, 9.943, 23.433], [10.478, 7.498, 23.486], [7.129, 3.187, 19.405], [8.593, 9.479, 19.331], [5.232, 9.891, 21.476], [5.224, 1.92, 21.672], [7.045, 5.704, 19.814], [8.727, 8.644, 23.059], [6.974, 6.056, 21.96], [10.449, 5.866, 19.823], [6.51, 1.096, 16.017], [3.474, 0.807, 21.955], [6.964, 4.689, 23.436], [1.73, 9.892, 21.472], [6.159, 8.55, 15.645], [5.22, 3.395, 23.061], [6.926, 10.968, 19.781], [1.831, 8.336, 17.861], [3.435, 6.968, 18.155], [8.715, 4.643, 21.478], [6.978, 7.497, 23.487], [1.721, 4.642, 21.476], [6.723, 7.384, 17.333], [10.466, 4.689, 23.432], [3.469, 4.692, 23.433], [7.45, 6.17, 15.864], [8.774, 10.949, 17.967], [3.4, 8.431, 19.746], [8.789, 2.911, 17.332], [8.668, 8.08, 17.753], [0.208, 2.564, 13.986], [3.458, 1.871, 17.994], [6.623, 3.788, 15.29], [3.025, 6.955, 15.885], [6.708, 5.412, 14.199], [1.351, 6.458, 15.249], [8.607, 4.472, 15.993], [3.777, 1.816, 15.997], [7.072, 6.381, 12.685], [1.586, 10.822, 17.571], [5.404, 2.647, 15.817], [5.266, 10.197, 16.11], [9.146, 5.487, 17.704], [0.232, 4.996, 15.389], [1.762, 9.442, 16.011], [4.859, 8.36, 17.701], [10.44, 8.557, 19.524], [4.546, 7.633, 14.663]]}, "run_times": ["melt and quench of 2 cells with the learned potential PET-MAD, 64 runs (166 atoms): 2,485 to 5,979 s each on 4 vCPUs (AMD EPYC, Intel Xeon).", "r²SCAN relaxation, 128 runs (166 atoms): 150 to 1,558 s each on 16 vCPUs (AMD EPYC, Intel Xeon).", "HSE06 single point, 4 runs (166 atoms): 434 to 637 s each on 16 vCPUs (AMD EPYC)."]}